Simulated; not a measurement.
{"formula": "CaLa3Ir", "space_group": "C2", "property": "plasma frequency and Fermi velocity", "method": {"name": "r²SCAN", "program": "The DFT code and BoltzTraP2 26.3.1", "known_error": "In our tests on 28 metals, its plasma frequencies missed the measured ones by 13% in the median and were mostly too high, most of all in the magnets Fe and FeSn, at 1.7 and 2.6 times the measured."}, "notes": ["BoltzTraP2 interpolated the bands from 1305 irreducible k-points. The sums over the Fermi surface are at 300 K, without spin–orbit coupling. The plasma frequency is Drude's, unscreened. All electrons are taken to have one mean free path λ, which isn't calculated. Correlations that make electrons heavier are left out.", "These are the figures of the magnetic order that is given, and can change much with that order."], "caution": "The crystal's structure or ground state is in some doubt; see the notes after the results.", "values": {"plasma_frequency_eV": 1.51, "rms_fermi_velocity_1e5_m_per_s": 1.72, "resistivity_times_mean_free_path_1e-16_ohm_m2": 41.5, "lowest_plasma_frequency_eV": 1.32, "highest_plasma_frequency_eV": 1.63, "resistivity_times_mean_free_path_along_best_axis_1e-16_ohm_m2": 35.8, "resistivity_times_mean_free_path_along_worst_axis_1e-16_ohm_m2": 49.9, "spin_polarisation_of_current_percent": 7}, "structure": {"cell": {"a": 8.635, "b": 12.761, "c": 7.663, "beta": 124.17}, "sites": [["Ca", "4c", 0.2282, 0, 0.3041], ["La", "4c", 0.0662, 0.2527, 0.7985], ["La", "4c", 0.0665, 0.7036, 0.2937], ["La", "4c", 0.2285, 0.9553, 0.8045], ["Ir", "2a", 0, 0.8422, 0], ["Ir", "2b", 0, 0.1059, 0.5]], "relaxed_in": "r²SCAN", "starting_structure": "a calculated one from the Alexandria database"}, "ground_state": {"method": "r²SCAN", "program": "dft", "energy_above_hull_meV_per_atom": 29, "magnetic_order": "ferromagnetic"}, "notes_on_the_results": {"notes": ["The plasma frequency is 1.63 eV at 7° from the normal to the ab plane, 1.55 along b and 1.32 at 7° from a, with a root mean square of 1.51.", "The resistivity times λ is 35.8 × 10⁻¹⁶ Ω m² at 11° from the normal to the ab plane, 41.0 along b and 49.9 at 11° from a, with a harmonic mean of 41.5.", "The mean plasma frequency is 1.10 eV for the majority spin and 1.03 eV for the minority spin, which add in squares. In these sums the two spins have 0.54 and 0.49 states per eV and atom, with root-mean-square velocities of 1.73 and 1.69 × 10⁵ m/s. With one relaxation time, the current's spin polarisation is 7%, in favour of the majority spin.", "The remaining notes are on the crystal's structure and ground state.", "DFT often gives a metal weak moments that the real one lacks, so this one's may not be real."]}, "run_times": {"this_property": ["r²SCAN single point with band energies, 8 runs (10 atoms, 256 k-points, spin-polarised): from 2.3 min (bands at 68 k-points) to 8.5 min (bands at 653 k-points) on 16 vCPUs, summing to 35 min.", "BoltzTraP2, band interpolation and Boltzmann transport, 4 runs (10 atoms): from 4 s (14 bands, 68 irreducible k-points) to 10 s (15 bands, 1,305 irreducible k-points) on 4 vCPUs (Intel Xeon), summing to 25 s.", "Together these used 9.5 vCPU-hours."]}}